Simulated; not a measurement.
{"material": "amorphous SiO₂/largely crystalline HfO₂ with an oxide layer of 75% Ba and 25% Tb", "family": "dipole layers between amorphous silica and largely crystalline hafnia", "design": {"dopant": "Tb", "codopant": "Ba", "share": 75}, "added_cations_1e14_per_cm2": {"Ba": 5.44, "Tb": 1.81}, "method": "Learned potentials made this structure. NEP89 quenched the two films, and PET-MAD relaxed them, and then, with every mass set to 25 u, melted the middle of the stack at 5000 K, held it at 3200 K for 4.5 ps, cooled it to 1400 K in 9 ps and then to 100 K, and relaxed it. r²SCAN in our DFT code at 500 eV (PAW, Γ point, dipole correction) then relaxed it for up to 12 steps, towards 0.12 eV/Å. Atoms tagged 0 stayed where the potentials put them, and those tagged 2 moved as one body. The undoped stacks' and crystalline oxides' values were calculated beforehand in our DFT code, with the same PAW files. A threshold shift is the vacuum step of a blank, which is the same stack with a layer of HfO₂, less this stack's. The learned potential is poor for open 4f shells, so it melted Y in place of Tb, and only the DFT relaxation tells the two apart. There Tb is trivalent, with its 4f electrons held in the core, so their levels are left out of the gap.", "check_against_measurements": "This method missed its check: for six elements, differences between mean shifts were 0.32 V off, where 0.25 was allowed and predicting no change gives 0.44. That supports a large change's direction, and not its size. The other quantities are unchecked. No measured shift was compared for Ba. No measured shift was compared for Tb.", "limits": "There is no silicon channel, gate metal or fixed charge, and the layer was put at the interface by hand. The potentials have no explicit long-range electrostatics. PET-MAD's energies favour large dipoles more than r²SCAN's do, so it probably exaggerates differences between layers. The slab's free faces can set its gap. The melt's height is fixed by an assumed volume for each oxide, which the added thickness mostly repeats.", "note": "This is one small glass. Its step scatters from glass to glass by 0.6 to 1.2 V, depending on the layer, so only the mean of many is a prediction. A state's shares are as our DFT code divides it among the atoms, and another division would give other shares.", "caution": "Some of these results are doubtful; see the notes after them.", "zero_of_the_shifts": "The blank only adds HfO₂ to HfO₂, which should shift nothing, yet its vacuum step lies 0.26 ± 0.05 V from that of the stack with no layer, for an unknown cause. So the zero of these shifts is unsure by about that much, and those from the blank were mostly more negative than the measured ones.", "threshold_shift_of_all_cells_V": {"mean": -1.059, "standard_error": 0.084, "cells": 127, "mean_from_the_stack_with_no_layer": -0.798}, "r2SCAN": {"vacuum_step_hafnia_less_silica_eV": -0.347, "slab_gap_eV": 3.673, "highest_filled_state_shares": {"O": 0.89, "Si": 0.0, "Hf": 0.02, "Tb": 0.03, "Ba": 0.06}, "lowest_empty_state_shares": {"O": 0.5, "Si": 0.01, "Hf": 0.34, "Tb": 0.0, "Ba": 0.15}, "threshold_shift_V": -1.298, "largest_force_left_eV_per_angstrom": 0.084, "dopants": {"Ba": {"effective_coordination_number": 5.55, "oxygen_bond_angstrom": 2.703, "share_of_its_oxygens_on_Si": 0.32, "share_of_its_oxygens_on_Hf": 0.68}, "Tb": {"effective_coordination_number": 4.69, "oxygen_bond_angstrom": 2.235, "share_of_its_oxygens_on_Si": 0.22, "share_of_its_oxygens_on_Hf": 0.56}}, "Si_O_Si_bridges": 45, "oxygens_on_one_Si": 6, "O_O_bonds": 0}, "structure_from_the_learned_potentials": {"cell_angstrom": [10.5, 10.5, 29.0], "elements": "O Si Si O O Si Si O O Si O O Si O O O O O Si O O O O O O O O O Si O O Si O O O Si Si O O O Si O O O Si O O Si O O Si Si Si O Si O O O O Si O O Si Si Si O Si Si O O O O O O Hf O Hf Hf O O O O Hf Hf O Hf O O O O O O Hf Hf O O Hf Hf O O Hf O O Hf Hf O O O O Hf Hf O O Hf O O Hf O O O O O Hf O O Hf O Hf O Hf O O O O Hf O O O Hf O O O O Hf O Tb O O O Ba Ba O Ba Ba Tb O Ba O O O Ba", "tags": "01110100000101101000111101010101000000001111011110100011100101011101100111221122212122111222121122112212222111121121112212121211122222121122112111111111111111111", "positions_angstrom": [[0.079, 10.281, 7.352], [7.247, 2.831, 11.561], [9.672, 7.552, 8.722], [1.074, 3.6, 9.516], [1.404, 2.57, 7.149], [6.48, 3.535, 8.748], [5.028, 10.358, 6.717], [2.867, 2.865, 5.038], [10.083, 4.404, 7.372], [9.795, 4.608, 5.761], [2.537, 8.238, 8.121], [7.533, 3.211, 9.98], [1.362, 2.436, 5.527], [9.327, 9.654, 11.641], [4.732, 0.133, 10.597], [9.0, 10.304, 5.193], [7.495, 6.362, 11.084], [5.268, 10.115, 8.296], [1.043, 3.939, 7.948], [8.203, 4.44, 5.41], [9.05, 9.03, 8.866], [6.012, 7.969, 9.615], [0.839, 2.844, 11.986], [1.358, 9.407, 10.451], [4.459, 1.349, 6.413], [1.021, 0.323, 12.591], [0.972, 0.906, 5.137], [8.353, 6.65, 8.674], [0.024, 10.211, 5.715], [2.335, 4.826, 11.424], [4.045, 9.175, 6.184], [4.677, 1.79, 10.508], [6.815, 3.069, 7.193], [0.403, 8.743, 5.194], [2.076, 5.134, 7.554], [9.358, 0.05, 8.405], [3.682, 5.298, 7.776], [0.218, 3.483, 5.0], [10.279, 6.094, 5.311], [7.656, 1.917, 5.074], [6.98, 6.546, 9.59], [0.526, 8.27, 12.866], [0.35, 7.211, 9.84], [3.152, 2.315, 10.755], [0.621, 7.326, 5.934], [3.841, 5.312, 9.377], [5.634, 2.43, 11.692], [5.795, 9.626, 9.731], [7.201, 10.276, 10.155], [2.228, 7.192, 5.723], [0.44, 9.508, 11.842], [4.264, 2.882, 5.884], [7.805, 0.562, 5.938], [8.265, 0.832, 7.484], [1.019, 1.826, 13.305], [5.238, 2.524, 9.167], [6.324, 5.185, 8.871], [6.435, 10.212, 5.934], [4.238, 3.925, 7.142], [3.507, 5.845, 10.872], [4.31, 6.599, 7.022], [2.856, 7.333, 10.64], [3.308, 7.849, 6.732], [1.898, 3.345, 10.891], [1.811, 8.052, 9.633], [9.543, 0.902, 9.749], [7.058, 3.302, 5.622], [8.518, 0.319, 10.894], [4.666, 5.871, 11.928], [5.545, 3.432, 5.005], [0.199, 7.421, 7.518], [8.115, 1.484, 11.898], [10.065, 5.569, 18.257], [2.223, 4.759, 19.357], [4.252, 3.774, 22.474], [0.37, 3.777, 23.948], [5.329, 9.122, 19.473], [9.833, 8.719, 14.731], [5.668, 5.529, 21.991], [3.138, 5.524, 22.186], [2.812, 0.273, 23.997], [7.333, 2.936, 19.311], [6.916, 2.023, 23.574], [0.59, 5.652, 19.944], [8.389, 5.524, 22.186], [6.917, 9.023, 23.575], [6.065, 5.803, 14.912], [1.623, 0.314, 19.371], [7.143, 8.393, 19.003], [8.061, 7.272, 23.998], [5.621, 3.777, 23.946], [5.665, 2.027, 21.989], [7.941, 6.225, 15.538], [1.667, 9.022, 23.576], [6.77, 1.88, 14.424], [3.585, 7.376, 15.211], [1.667, 5.523, 23.577], [4.254, 7.274, 22.476], [4.436, 5.699, 17.661], [9.091, 4.825, 14.737], [1.667, 2.023, 23.574], [0.371, 0.277, 23.948], [8.198, 3.016, 16.545], [9.504, 3.774, 22.474], [9.503, 7.276, 22.475], [0.37, 7.278, 23.95], [0.416, 2.028, 21.991], [6.708, 8.177, 15.907], [9.682, 0.343, 20.344], [8.72, 7.368, 18.42], [4.041, 5.483, 19.526], [3.139, 9.023, 22.186], [5.799, 8.946, 12.908], [5.038, 7.224, 16.426], [8.062, 0.273, 23.997], [1.631, 7.422, 19.49], [8.454, 2.895, 14.569], [9.955, 3.815, 20.311], [2.812, 7.271, 23.999], [3.138, 2.026, 22.185], [6.046, 0.484, 18.615], [8.388, 9.025, 22.186], [0.387, 1.828, 19.88], [2.813, 3.773, 24.0], [4.447, 7.302, 20.319], [9.502, 0.275, 22.473], [10.138, 2.346, 18.169], [5.708, 1.969, 19.915], [4.462, 0.3, 20.432], [4.252, 0.275, 22.473], [5.62, 0.278, 23.947], [0.418, 5.528, 21.992], [8.389, 2.025, 22.184], [5.62, 7.277, 23.95], [0.638, 9.109, 19.872], [0.417, 9.027, 21.99], [4.486, 0.131, 15.109], [10.014, 8.95, 18.291], [6.917, 5.523, 23.576], [5.667, 9.027, 21.991], [4.365, 8.63, 17.817], [4.565, 3.634, 20.199], [8.063, 3.773, 23.999], [8.711, 3.877, 18.235], [8.447, 7.312, 13.821], [6.469, 10.13, 14.579], [7.674, 5.733, 17.574], [1.103, 9.122, 15.508], [9.406, 7.475, 16.324], [3.245, 9.193, 13.413], [1.587, 6.944, 16.797], [10.182, 2.047, 14.156], [2.688, 0.254, 16.701], [8.354, 0.402, 17.616], [6.329, 6.942, 12.889], [9.62, 7.258, 20.319], [4.684, 3.211, 14.227], [2.374, 2.042, 14.094], [8.705, 10.217, 15.056], [7.73, 3.866, 12.668], [9.791, 5.689, 12.257]]}, "structure_after_r2SCAN": {"cell_angstrom": [10.5, 10.5, 29.0], "elements": "O Si Si O O Si Si O O Si O O Si O O O O O Si O O O O O O O O O Si O O Si O O O Si Si O O O Si O O O Si O O Si O O Si Si Si O Si O O O O Si O O Si Si Si O Si Si O O O O O O Hf O Hf Hf O O O O Hf Hf O Hf O O O O O O Hf Hf O O Hf Hf O O Hf O O Hf Hf O O O O Hf Hf O O Hf O O Hf O O O O O Hf O O Hf O Hf O Hf O O O O Hf O O O Hf O O O O Hf O Tb O O O Ba Ba O Ba Ba Tb O Ba O O O Ba", "tags": "01110100000101101000111101010101000000001111011110100011100101011101100111221122212122111222121122112212222111121121112212121211122222121122112111111111111111111", "positions_angstrom": [[0.079, 10.281, 7.352], [7.318, 2.829, 11.591], [9.676, 7.546, 8.728], [1.105, 3.614, 9.519], [1.404, 2.57, 7.149], [6.533, 3.536, 8.768], [5.028, 10.358, 6.717], [2.867, 2.865, 5.038], [10.083, 4.404, 7.372], [9.795, 4.608, 5.761], [2.537, 8.238, 8.121], [7.589, 3.224, 10.004], [1.362, 2.436, 5.527], [9.402, 9.647, 11.618], [4.784, 0.128, 10.617], [9.0, 10.304, 5.193], [7.52, 6.345, 11.115], [5.268, 10.115, 8.296], [1.043, 3.939, 7.948], [8.203, 4.44, 5.41], [9.049, 9.024, 8.85], [6.058, 7.978, 9.611], [0.947, 2.811, 11.976], [1.357, 9.42, 10.331], [4.459, 1.349, 6.413], [1.164, 0.258, 12.49], [0.972, 0.906, 5.137], [8.37, 6.633, 8.7], [0.024, 10.211, 5.715], [2.404, 4.829, 11.415], [4.045, 9.175, 6.184], [4.746, 1.791, 10.523], [6.815, 3.069, 7.193], [0.403, 8.743, 5.194], [2.076, 5.134, 7.554], [9.358, 0.05, 8.405], [3.682, 5.298, 7.776], [0.218, 3.483, 5.0], [10.279, 6.094, 5.311], [7.656, 1.917, 5.074], [7.002, 6.541, 9.628], [0.67, 8.202, 12.723], [0.358, 7.189, 9.832], [3.22, 2.32, 10.701], [0.621, 7.326, 5.934], [3.87, 5.319, 9.371], [5.706, 2.408, 11.717], [5.838, 9.631, 9.726], [7.242, 10.3, 10.146], [2.228, 7.192, 5.723], [0.52, 9.475, 11.763], [4.264, 2.882, 5.884], [7.805, 0.562, 5.938], [8.265, 0.832, 7.484], [1.228, 1.734, 13.225], [5.313, 2.503, 9.175], [6.355, 5.179, 8.887], [6.435, 10.212, 5.934], [4.238, 3.925, 7.142], [3.554, 5.875, 10.869], [4.31, 6.599, 7.022], [2.861, 7.34, 10.62], [3.308, 7.849, 6.732], [1.978, 3.35, 10.872], [1.814, 8.035, 9.606], [9.574, 0.906, 9.735], [7.058, 3.302, 5.622], [8.573, 0.312, 10.894], [4.724, 5.983, 11.903], [5.545, 3.432, 5.005], [0.199, 7.421, 7.518], [8.196, 1.482, 11.9], [10.716, 5.362, 18.173], [2.773, 4.277, 19.491], [5.016, 3.603, 22.417], [1.134, 3.606, 23.892], [6.02, 8.981, 19.43], [10.142, 8.548, 14.65], [6.431, 5.358, 21.935], [3.901, 5.353, 22.129], [3.575, 0.102, 23.94], [8.057, 2.68, 19.315], [7.679, 1.852, 23.518], [1.218, 5.362, 19.895], [9.153, 5.354, 22.13], [7.68, 8.852, 23.518], [6.388, 5.6, 15.07], [2.362, 0.066, 19.351], [7.867, 8.293, 18.925], [8.825, 7.102, 23.942], [6.384, 3.606, 23.89], [6.428, 1.856, 21.932], [8.288, 6.086, 15.579], [2.43, 8.851, 23.519], [7.125, 1.737, 14.501], [4.052, 7.442, 15.165], [2.43, 5.352, 23.52], [5.017, 7.104, 22.419], [4.654, 5.593, 17.638], [9.406, 4.721, 14.682], [2.43, 1.852, 23.518], [1.134, 0.106, 23.891], [8.779, 2.806, 16.557], [10.267, 3.603, 22.418], [10.266, 7.105, 22.418], [1.133, 7.108, 23.894], [1.179, 1.857, 21.934], [7.08, 7.998, 15.872], [10.46, 0.118, 20.274], [9.381, 7.168, 18.4], [4.464, 5.363, 19.538], [3.902, 8.852, 22.13], [6.049, 8.881, 12.977], [5.413, 7.079, 16.429], [8.825, 0.102, 23.94], [2.433, 7.047, 19.481], [8.765, 2.791, 14.58], [10.577, 3.611, 20.26], [3.575, 7.1, 23.942], [3.902, 1.855, 22.129], [6.708, 0.341, 18.513], [9.152, 8.854, 22.13], [1.146, 1.625, 19.829], [3.576, 3.602, 23.943], [5.178, 7.14, 20.254], [10.266, 0.104, 22.417], [10.853, 2.148, 18.132], [6.364, 1.83, 19.839], [5.186, 0.132, 20.381], [5.015, 0.104, 22.417], [6.383, 0.108, 23.89], [1.181, 5.358, 21.935], [9.152, 1.854, 22.128], [6.383, 7.106, 23.893], [1.42, 8.817, 19.839], [1.18, 8.856, 21.934], [4.796, 0.233, 15.084], [10.875, 8.63, 18.206], [7.68, 5.352, 23.519], [6.43, 8.856, 21.935], [4.941, 8.545, 17.822], [5.292, 3.556, 20.097], [8.826, 3.602, 23.942], [9.37, 3.658, 18.222], [8.694, 7.166, 13.82], [6.786, 9.999, 14.678], [8.277, 5.536, 17.629], [1.461, 8.898, 15.332], [9.792, 7.341, 16.293], [3.488, 9.254, 13.324], [1.974, 6.713, 16.635], [10.451, 1.911, 14.16], [3.112, -0.156, 16.768], [9.06, 0.188, 17.64], [6.445, 6.819, 13.028], [10.369, 7.094, 20.261], [4.93, 2.828, 14.478], [2.646, 1.884, 13.898], [9.072, 10.052, 15.057], [7.811, 3.846, 12.708], [9.885, 5.612, 12.154]]}, "notes_on_the_results": {"known_limit": "Where our DFT code holds a lanthanide's 4f shell in the core, it uses pslibrary's PAW files with an added f projector. That projector was set by agreement with VASP, so a repeat in VASP isn't wholly independent. "}, "run_times": ["melt and quench of 2 cells with the learned potential PET-MAD, 64 runs (161 atoms): 2,252 to 5,806 s each on 4 vCPUs (AMD EPYC, Intel Xeon).", "r²SCAN relaxation in our DFT code, 127 runs (161 atoms): 147 to 1,047 s each on 16 vCPUs (AMD EPYC, Intel Xeon).", "HSE06 single point in our DFT code, 4 runs (161 atoms): 501 to 868 s each on 16 vCPUs (AMD EPYC, Intel Xeon)."]}